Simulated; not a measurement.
{"formula": "Rb3TmNb2O8", "space_group": "P-3m1", "property": "band gap", "method": {"name": "HSE06, without phonons or spin–orbit coupling", "program": "our DFT code"}, "notes": ["Real 4f levels can lie within the gap, and absorb light below it.", "The remaining notes are on the crystal's structure and ground state.", "Tm is calculated as trivalent, with its 4f electrons held in the core, so their moment and levels are left out. Its PAW file is pslibrary's, regenerated with an added f projector that was set by agreement with VASP.", "Tm's empty 4f level may really lie below the conduction band, and narrow the gap."], "values": {"band_gap_eV": 5.98, "gap_type": "indirect", "valence_top_at": "M", "conduction_bottom_at": "Γ", "least_direct_gap_eV": 6.09, "least_direct_gap_at": "Γ"}, "structure": {"cell": {"a": 6.145, "c": 7.876}, "sites": [["Rb", "1a", 0, 0, 0], ["Rb", "2d", "1/3", "2/3", 0.3166], ["Tm", "1b", 0, 0, 0.5], ["Nb", "2d", "1/3", "2/3", 0.7518], ["O", "2d", "1/3", "2/3", 0.9789], ["O", "6i", 0.1687, 0.8313, 0.6674]], "relaxed_in": "r²SCAN", "starting_structure": "a calculated one from the Alexandria database"}, "ground_state": {"method": "r²SCAN", "program": "our DFT code", "energy_above_hull_meV_per_atom": 0, "band_gap_eV": 4.93, "magnetic_order_without_4f_moments": "none"}, "notes_on_the_results": {"on_the_method": {"known_error": "In our tests on 35 oxides of early transition metals to which it gave over 4 eV, HSE06's gap was always wider than the measured one, mostly an edge of absorption, by 1.0 eV on average."}}, "run_times": {"this_property": ["Our DFT code, HSE06 single point with band energies (14 atoms, 18 k-points, bands at 2 k-points): 43 s on 16 vCPUs (Intel Xeon)."]}}